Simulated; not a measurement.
{"formula": "Ag2GeS3", "space_group": "Cc", "property": "band gap under pressure", "method": {"name": "r²SCAN, from cells of slightly less and more volume with the shape and atoms relaxed, at 0 K", "program": "dft", "known_error": "In our tests of r²SCAN on nine mostly stiff crystals without moments, the gap's dE/d ln V was on average 1.0 eV from the measured one and its dE/dP 7 meV per GPa, though a soft crystal's error per GPa can be many times that."}, "notes": ["The remaining notes are on the crystal's structure and ground state.", "r²SCAN puts Cu's and Ag's filled d levels too high, so such a compound's gap is typically 0.6 to 1.1 eV too narrow, and can close."], "caution": "Some of these results are doubtful; see the notes after them.", "values": {"gap_slope_with_pressure_meV_per_GPa": null, "gap_slope_with_log_volume_eV": null, "least_direct_gap_slope_with_log_volume_eV": null, "hydrostatic_bulk_modulus_GPa": 54.4}, "structure": {"cell": {"a": 6.739, "b": 12.371, "c": 6.639, "beta": 105.44}, "sites": [["Ag", "4a", 0, 0.0971, 0], ["Ag", "4a", 0.0213, 0.2593, 0.5112], ["Ge", "4a", 0.4751, 0.0804, 0.4801], ["S", "4a", 0.1058, 0.4334, 0.3427], ["S", "4a", 0.1252, 0.2753, 0.9027], ["S", "4a", 0.1406, 0.0812, 0.3997]], "relaxed_in": "r²SCAN", "starting_structure": "a calculated one from the Open Quantum Materials Database"}, "ground_state": {"method": "r²SCAN", "program": "dft", "energy_above_hull_meV_per_atom": 7, "band_gap_eV": 0.88, "magnetic_order": "none"}, "notes_on_the_results": {"notes": ["With 2% less and more volume (steps of 0.02 in ln V), and the shape and atoms relaxed, the pressure changes by +1.12 and −1.05 GPa, which is a bulk modulus of 54.4 GPa. Each 1% of volume changes a by 0.54%, b by 0.15% and c by 0.38%, and the angles too.", "The r²SCAN gap changes by +66 meV when squeezed and by −56 meV when stretched. Those make no single slope. The squeezed side alone gives a dE/d ln V of −3.31 eV and the stretched side −2.78, and neither counts as a result.", "The least direct gap changes by +66 meV when squeezed and by −56 meV when stretched. Those make no single slope. The squeezed side alone gives a dE/d ln V of −3.31 eV and the stretched side −2.78, and neither counts as a result.", "The remaining notes are on the crystal's structure and ground state.", "Started from a learned potential's guess instead, DFT relaxes the crystal into another form, with space group Cc and 21.77 Å³ per atom, which is 7 meV per atom lower.", "The crystal lies 7 meV per atom above another structure of this formula, one from our own calculations in space group Cc too but with its atoms arranged differently."]}, "run_times": {"this_property": ["r²SCAN relaxation in a fixed cell, 9 runs (12 atoms, 160 k-points): from 14 s (2 steps) to 41 s (7 steps) on 16 vCPUs (AMD EPYC), summing to 4.2 min.", "r²SCAN single point with band energies, 3 runs (12 atoms, 96 k-points, bands at 44 k-points): 11 to 14 s each on 16 vCPUs, summing to 36 s.", "Together these used 77 vCPU-minutes."]}}